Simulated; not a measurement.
{"formula": "Ca3LaAg2", "space_group": "Pmc2_1", "property": "Bader charges", "method": {"name": "r²SCAN, with Bader's analysis of the density", "program": "our DFT code", "known_error": "In our tests on over 100 crystals, our DFT code's and VASP's mean charges of an element differed by 0.01 e in the median, and by about 0.3 e at most, in perchlorates, where our DFT code's match a calculation with all the electrons."}, "notes": ["Sites are numbered by element in the order of the structure's list, and are given only where an element's atoms differ by 0.05 e or more.", "A Bader charge is not an oxidation state: in a salt it's usually smaller, and in an alloy it also counts how the atoms share the space.", "Our own script averages the atoms' charges, and gives any maximum of the density on a bond between two like atoms of a non-metal or metalloid to those atoms.", "Electrons between the atoms, as in an electride, count as an atom's unless the density has a maximum there."], "caution": "The crystal's structure or ground state is in some doubt; see the notes after the results.", "values": {"mean_charges_e": {"Ca": 1.22, "La": 0.95, "Ag": -2.31}, "charges_of_unlike_sites_e": {"Ca1": 1.26, "Ca2": 1.2, "Ca3": 1.21, "Ag1": -2.27, "Ag2": -2.35}, "mean_basin_volumes_Å3": {"Ca": 17.9, "La": 31.9, "Ag": 49.3}}, "structure": {"cell": {"a": 4.989, "b": 9.767, "c": 7.555}, "sites": [["Ca", "2a", 0, 0.0776, 0], ["Ca", "2a", 0, 0.3174, 0.3774], ["Ca", "2b", 0.5, 0.1755, 0.6714], ["La", "2b", 0.5, 0.428, 0.0442], ["Ag", "2a", 0, 0.3666, 0.7819], ["Ag", "2b", 0.5, 0.1391, 0.2657]], "relaxed_in": "r²SCAN", "starting_structure": "a calculated one from the Alexandria database"}, "ground_state": {"method": "r²SCAN", "program": "our DFT code", "energy_above_hull_meV_per_atom": 47, "magnetic_order": "ferromagnetic", "kind_of_order_is_decided_in_this_method": false}, "notes_on_the_results": {"notes": ["The remaining notes are on the crystal's structure and ground state.", "The magnetic order is undecided, since the lowest states are too close to rank with confidence. DFT often gives a metal weak moments that the real one lacks, so this one's may not be real."]}, "run_times": {"this_property": ["Our DFT code, r²SCAN single point with Bader charges (12 atoms, 240 k-points, spin-polarised): 3.4 min on 16 vCPUs (AMD EPYC)."]}}